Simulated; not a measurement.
{"formula": "MoN", "space_group": "P6_3/mmc", "property": "barrier to an atom's migration", "of": {"atom": "N", "mechanism": "vacancy", "path": "the easiest that leads in all three directions"}, "method": {"name": "r²SCAN in a supercell, on paths from nudged elastic bands in the learned potential PET-MAD", "program": "The DFT code, with UPET 0.3.1 and ASE 3.30 for the paths"}, "notes": ["The barrier is the least energy, above the lowest form of one isolated vacancy, at which the hops that were found join into one network in three directions. The energy to make the vacancy, its binding to other defects, and zero-point motion are left out.", "The supercell has 72 atoms and repeats every 8.5 Å, with the crystal's lattice held. The vacancy is neutral, since the crystal is a metal.", "The potential's own values and the size corrections come from structures that the learned potential PET-MAD relaxed and DFT didn't. The potential was trained on r²SCAN.", "Each energy has its own size correction, for the strain between the defect and its periodic copies, which the potential finds in a cell of 216 atoms.", "The limiting hop is that of DFT's path, and needn't be the one that sets the potential's own barrier.", "Fixed settings of the search for hops, unless a run says otherwise: BFGS relaxes the defect's forms to 0.015 eV/Å or for 150 steps, whichever comes first. A band starts with 5 to 9 images between its ends, and has springs of 1 eV/Å² and the improved tangent. FIRE moves it to 0.3 eV/Å or for 25 steps, and then, with its top image climbing and looser limits for the others, to 0.04 eV/Å or for 80 steps. A band that passes a resting place is split there. A top image that hasn't settled is then moved on its own, by BFGS. A hop is given up if its ends relax to other places, if over 0.12 eV/Å is left on its top image, or if an atom jumps over 2.2 Å between images. In a larger cell BFGS relaxes each form and saddle to 0.01 eV/Å or for 110 steps, with a saddle kept from moving along its band. Any band still running 120 minutes into the search is stopped, and so is any relaxation at 180 minutes.", "Fixed settings of DFT's correction of a hop: it takes up to 10 quasi-Newton steps, which start from the potential's force constants and move no atom over 0.2 Å. They end once the next is predicted to change the energy by under 0.02 eV, or 0.06 after the last that is allowed, and that change is added. A saddle whose first forces reach 0.15 eV/Å (rms) is also tested by a step off it."], "caution": "Some of these results are doubtful; see the notes after them.", "structure": {"cell": {"a": 2.846, "c": 11.391}, "sites": [["Mo", "2a", 0, 0, 0], ["Mo", "2b", 0, 0, 0.25], ["N", "4f", "1/3", "2/3", 0.1301]], "relaxed_in": "r²SCAN", "starting_structure": "a calculated one from the Materials Project"}, "values": {"barrier_in_all_three_directions_eV": 3.83, "hops_calculated_in_DFT": [{"between": "two N sites", "length_Å": 3.39, "saddle_above_the_lowest_form_eV": 3.6}, {"between": "two N sites", "length_Å": 2.73, "direction": "along c", "saddle_above_the_lowest_form_eV": 3.83}], "neighbours_of_the_moving_atom": {"at_the_limiting_saddle": "3 Mo at 1.85 Å", "nearest_other_atom_there": "N at 3.18 Å", "nearest_Mo_there_had_they_not_moved": "1.64 Å", "nearest_Mo_when_it_is_on_its_lattice_site": "6 at 2.14 to 2.21 Å"}, "size_correction_in_the_barrier_eV": -0.09, "by_the_learned_potential_alone": {"barrier_in_all_three_directions_eV": 3.5, "energies_along_the_limiting_hop_without_size_correction_eV": [0.0, 0.91, 2.76, 3.55, 2.59, 0.79, 0.01], "limiting_hop_bows_by_Å": 0.0}}, "ground_state": {"method": "r²SCAN", "program": "dft", "energy_above_hull_meV_per_atom": 47, "magnetic_order": "none"}, "notes_on_the_results": {"notes": ["On the potential's vacancy and saddle, r²SCAN found forces of 0.21 eV/Å (rms). Relaxing them in r²SCAN moved atoms by up to 0.05 Å. That took 1 step for the vacancy and 1 step for the saddle.", "The easiest path, which crosses the crystal in the ab plane, takes 2.13 eV, by a calculation that rests partly on structures which only the potential relaxed.", "The potential's own barrier is rough, as any over 3 eV is, since a potential learns few cells that are so squeezed.", "In the supercell the potential has 2.05 eV for the saddle that limits its own easiest path, and on the same structures, with no atom moved, a second potential, PET-OMat, has 2.21 eV.", "The search follows a limited number of forms and hops, and can miss a lower path. Of 5 candidate hops, 4 were followed to a saddle.", "The remaining notes are on the crystal's structure and ground state.", "Another structure of this formula, a measured one (COD 1532798) in space group P6_3mc, lies 14 meV per atom below the crystal."]}, "run_times": {"this_property": ["The learned potential PET-MAD, relaxations and nudged elastic bands for a vacancy's hops (71 atoms, at least 4 paths, minima and saddles relaxed again with 215 atoms): 12 min on 16 vCPUs (AMD EPYC).", "The learned potential PET-MAD, finite-difference Hessian to precondition DFT's steps, 3 runs (71 atoms): 54 to 68 s each on 4 vCPUs (AMD EPYC), summing to 3.1 min.", "r²SCAN single point, 8 runs (71 atoms, 100 k-points): 51 s to 4.1 min each on 16 vCPUs, summing to 15 min.", "Together these used 7.5 vCPU-hours."]}}